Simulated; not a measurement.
{"formula": "Ba2ZrTiO6", "space_group": "Fm-3m", "property": "spin–orbit splittings at the band edges", "method": {"name": "r²SCAN with spin–orbit coupling", "program": "dft", "known_error": "In our tests on 11 semiconductors with no atom heavier than tellurium, r²SCAN's split-off energies were typically 5% under the measured ones (in Carrier and Wei, arXiv:cond-mat/0403409), while its gaps are usually too narrow, and its spin splittings have had only one test against measurement (Sakano et al., arXiv:1205.3005)."}, "notes": ["The bands, and so the gap, were made self-consistent with spin–orbit coupling, with no atom moved.", "The crystal has an inversion, which with time reversal keeps every level twofold, so no band's spins are split.", "The remaining notes are on the crystal's structure and ground state.", "The gap in r²SCAN is typically 20 to 30% too narrow, by our tests."], "structure": {"cell": {"a": 8.191}, "sites": [["Ba", "8c", 0.25, 0.25, 0.25], ["Zr", "4a", 0, 0, 0], ["Ti", "4b", 0.5, 0.5, 0.5], ["O", "24e", 0.2573, 0, 0]], "relaxed_in": "r²SCAN", "starting_structure": "a calculated one from the Open Quantum Materials Database"}, "values": {"r²SCAN_gap_without_the_coupling_eV": 2.81, "r²SCAN_gap_with_the_coupling_eV": 2.79, "valence_top_at": "Γ", "conduction_bottom_at": "Γ", "valence_spin_splitting_meV": 0, "valence_spin_splitting_coefficient_α_eV_Å": 0, "conduction_split_off_energy_eV": 0.039, "conduction_spin_splitting_meV": 0, "conduction_spin_splitting_coefficient_α_eV_Å": 0}, "measured": ["Measured on Ba2ZrTiO6 (alloy, Pm-3m): band gap 3.3 eV (diffuse reflectance)."], "ground_state": {"method": "r²SCAN", "program": "dft", "energy_above_hull_meV_per_atom": 1, "magnetic_order": "none"}, "notes_on_the_results": {"notes": ["Without the coupling, the valence edge at Γ is a threefold level. With it, the second pair of levels there lies under 1 meV lower than the first, and the third 18 meV lower. The closest fit to one threefold level has a split-off energy of 18 meV. That doesn't count as a value, since without the coupling another level lies only 199 meV beyond it, and may be among those pairs.", "Without the coupling, the conduction edge at Γ is a threefold level. With it, the edge there is fourfold, counting spins, and a twofold level lies 39 meV higher, which is the split-off energy."]}, "run_times": {"this_property": ["r²SCAN+SOC single point with band energies (10 atoms, 4×4×4 k-mesh, with a search for the band edges over many further k-points): 6 s on 16 vCPUs (AMD EPYC)."]}}